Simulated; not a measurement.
{"material": "Au(001) on Si₂N₂O(110) (sinoite structure)", "family": "metal films on covalent crystals", "design": {"metal": "Au(001)", "substrate": "Si2N2O(110)"}, "interface": "Au(001) on Si₂N₂O(110) (sinoite structure)", "metal_structure": "fcc", "model": "A clean film on a clean face, at 0 K. It is strained to a common cell with at least six of its atoms to a layer, and never to a smaller one or a multiple of that, even where the two lattices match, so it usually meets the face at many different sites. The work of adhesion is the work to part them, or twice the metal's surface energy if that is less. The contact angle follows from it by the Young–Dupré equation.", "method": "r²SCAN+rVV10 with PAW at 450 eV, in the DFT code. The learned potential PET-MAD searched for the face's reconstruction and the film's placing, and DFT relaxed the lowest that it found, with the ceramic's lower half held and the film's outer layers rigid. There is no dipole correction. Each material's crystal and surface energy, and an insulator's band edges, were calculated once beforehand, and aren't among this design's timed runs.", "check_against_measurements": {"summary": "This method failed its check. The work of adhesion was compared with published wetting, mostly read at second hand. Nearly all is of liquid drops, whose works were divided by 0.78, the median ratio of the liquids' measured tensions to the calculated surface energies. On 27 pairs, changes were 0.65 J/m² off, where 0.45 was allowed and predicting none gives 0.61, and the values were 0.7 J/m² too high on average, perhaps because the measured faces were oxidised. Changes of metal on one crystal were 0.44 off, against 0.70, and changes of crystal 0.92, against 0.36. The angle was not scored, and the height and the barrier are unchecked. Only six of the listed crystals were compared, and no film of Sb, Bi or a compound.", "properties": {}}, "caution": "Some of these results are doubtful; see the notes after them.", "work_of_adhesion_J_per_m2": 1.31, "work_to_part_J_per_m2": 1.31, "work_to_part_before_sides_relax_J_per_m2": 2.15, "work_to_part_by_PET_MAD_J_per_m2": 0.87, "given_back_as_sides_relax_J_per_m2": {"film": 0.25, "ceramic": 0.6}, "contact_angle_degrees": 94, "metal_surface_energy_J_per_m2": 1.39, "ceramic_surface_energy_mean_of_both_faces_J_per_m2": 2.17, "first_layer_above_highest_ceramic_atom_angstrom": 1.99, "first_layer_to_nearest_ceramic_atom": {"Au–N": {"least_angstrom": 2.15, "mean_angstrom": 2.96, "film_atoms": 12, "film_atoms_near_the_least": 4, "near_means_within_angstrom": 0.35}, "Au–Si": {"least_angstrom": 2.36, "mean_angstrom": 3.0, "film_atoms": 12, "film_atoms_near_the_least": 4, "near_means_within_angstrom": 0.35}, "Au–O": {"least_angstrom": 2.72, "mean_angstrom": 3.35, "film_atoms": 12, "film_atoms_near_the_least": 4, "near_means_within_angstrom": 0.35}}, "in_the_top_angstrom_of_a_cell_of_the_bare_face": "1 N, 1 Si and 1 O", "area_angstrom2": 101.0, "film_principal_strains": [0.065, -0.0598], "angle_as_laid_between_film_shortest_in_plane_bond_and_face_shortest_repeat_degrees": 28.3, "k_mesh": [3, 3, 1], "electron_barrier_with_HSE06_edges_eV": 4.52, "ceramic_HSE06_gap_on_its_mesh_eV": 6.68, "barrier_range_over_the_middle_atoms_eV": 0.36, "barrier_definition": "The bulk's HSE06 conduction edge, lined up on the electrostatic potential at the slab's middle atoms, less the slab's r²SCAN+rVV10 Fermi level. The range is the span of those atoms' line-ups. That span is between single sites of a thin, relaxed slab, and isn't the mean's error. In 173 test designs the innermost atoms alone moved the mean by at most about 0.25 eV.", "bulk_HSE06_and_r2SCAN_edges_seconds_on_16_CPUs": 11, "crystals": ["Si₂N₂O is indexed in Cmc21, with a = 8.867 Å, b = 5.481 Å, c = 4.845 Å, as DFT relaxed it. It started from the Crystallography Open Database's entry 2000185, which PET-MAD relaxed first."], "structure_relaxed_by_PET_MAD": {"cell_angstrom": [[0.0, 10.424, 0.0], [-9.69, -5.212, 0.0], [0.0, 0.0, 27.307]], "elements": ["N", "N", "N", "N", "Si", "Si", "Si", "Si", "O", "O", "O", "O", "N", "N", "N", "N", "Si", "Si", "Si", "Si", "Si", "Si", "Si", "Si", "N", "N", "N", "N", "O", "O", "O", "O", "Si", "Si", "Si", "Si", "N", "N", "N", "N", "N", "N", "N", "N", "Si", "Si", "Si", "Si", "O", "O", "O", "O", "N", "N", "N", "N", "Si", "Si", "Si", "Si", "Si", "Si", "Si", "Si", "N", "N", "N", "N", "O", "O", "O", "O", "Si", "Si", "Si", "Si", "N", "N", "N", "N", "Au", "Au", "Au", "Au", "Au", "Au", "Au", "Au", "Au", "Au", "Au", "Au", "Au", "Au", "Au", "Au", "Au", "Au", "Au", "Au", "Au", "Au", "Au", "Au", "Au", "Au", "Au", "Au", "Au", "Au", "Au", "Au", "Au", "Au", "Au", "Au", "Au", "Au", "Au", "Au", "Au", "Au", "Au", "Au", "Au", "Au", "Au", "Au"], "positions_angstrom": [[-4.111, 3.495, 5.5], [-4.111, -1.717, 5.5], [-8.956, -1.717, 5.5], [-8.956, 3.495, 5.5], [-2.609, 3.856, 5.913], [-2.609, -1.356, 5.913], [-7.454, -1.356, 5.913], [-7.454, 3.856, 5.913], [-2.027, 0.126, 6.029], [-2.027, 5.338, 6.029], [-6.872, 5.338, 6.029], [-6.872, 0.126, 6.029], [-1.66, 2.692, 6.653], [-1.66, 7.904, 6.653], [-6.505, -2.52, 6.653], [-6.505, 2.692, 6.653], [-9.655, -2.288, 6.9], [-9.655, 2.925, 6.9], [-4.81, -2.288, 6.9], [-4.81, 2.925, 6.9], [-2.415, 1.242, 7.186], [-2.415, 6.454, 7.186], [-7.26, 6.454, 7.186], [-7.26, 1.242, 7.186], [-4.095, 1.427, 7.472], [-4.095, 6.64, 7.472], [-8.94, -3.785, 7.472], [-8.94, 1.427, 7.472], [-4.623, 4.005, 8.137], [-4.623, -1.207, 8.137], [-9.468, -1.207, 8.137], [-9.468, 4.005, 8.137], [-0.002, 0.339, 8.589], [-0.002, 5.551, 8.589], [-4.847, 5.551, 8.589], [-4.847, 0.339, 8.589], [-1.678, 0.718, 8.65], [-1.678, 5.931, 8.65], [-6.523, 5.931, 8.65], [-6.523, 0.718, 8.65], [-4.09, 0.522, 10.125], [-4.104, 5.705, 10.143], [-8.944, -4.696, 10.132], [-8.939, 0.566, 10.114], [-2.419, 0.91, 10.225], [-2.439, 6.12, 10.195], [-7.267, 6.115, 10.194], [-7.262, 0.938, 10.204], [-2.167, 2.413, 10.807], [-2.277, 7.679, 10.603], [-7.022, -2.751, 10.568], [-6.979, 2.441, 10.754], [-1.665, 5.056, 11.314], [-1.685, -0.221, 11.31], [-6.52, -0.185, 11.276], [-6.505, 5.056, 11.327], [-9.7, 5.217, 11.598], [-9.673, 0.03, 11.578], [-4.822, 5.248, 11.649], [-4.855, 0.037, 11.596], [-2.361, 3.585, 11.952], [-2.455, 8.733, 11.846], [-7.266, -1.661, 11.756], [-7.222, 3.586, 11.908], [-4.04, 3.835, 12.271], [-4.13, -1.408, 12.192], [-8.943, -1.446, 12.04], [-8.922, 3.787, 12.145], [-4.579, 1.218, 12.673], [-4.512, 6.421, 12.768], [-9.417, -4.051, 12.72], [-9.256, 1.143, 12.712], [0.044, 2.699, 13.189], [-0.03, 7.861, 13.14], [-4.971, -2.5, 13.229], [-4.858, 2.696, 13.288], [-1.559, 3.14, 13.395], [-1.677, 8.093, 13.192], [-6.628, -2.268, 13.197], [-6.481, 3.141, 13.372], [-7.933, 8.149, 14.919], [-9.524, 5.99, 15.713], [-9.25, 3.035, 15.437], [-6.311, 11.206, 15.665], [-12.133, 4.974, 15.671], [-11.888, 2.09, 15.181], [-9.04, 10.663, 15.486], [-14.495, 3.38, 15.523], [-14.127, 0.413, 15.463], [-11.634, 9.427, 15.248], [-16.543, -0.965, 15.203], [-13.673, 7.535, 15.486], [-6.877, 9.311, 17.619], [-9.411, 8.374, 17.273], [-7.593, 5.389, 17.574], [-5.995, 2.904, 17.634], [-11.68, 6.908, 17.627], [-10.13, 4.215, 17.769], [-8.423, 1.622, 17.771], [-14.104, 5.481, 17.676], [-12.568, 2.898, 17.724], [-11.0, 0.498, 17.512], [-15.033, 1.622, 17.717], [-13.26, -1.022, 17.677], [-7.241, 7.455, 19.757], [-9.664, 6.152, 19.757], [-8.049, 3.546, 19.757], [-6.434, 11.364, 19.757], [-12.086, 4.849, 19.757], [-10.471, 2.243, 19.757], [-8.856, 10.061, 19.757], [-14.509, 3.546, 19.757], [-12.894, 0.94, 19.757], [-11.279, 8.758, 19.757], [-15.316, -0.363, 19.757], [-13.701, 7.455, 19.757], [-6.837, 9.409, 21.807], [-9.26, 8.106, 21.807], [-7.645, 5.5, 21.807], [-6.03, 2.894, 21.807], [-11.682, 6.803, 21.807], [-10.067, 4.197, 21.807], [-8.452, 1.591, 21.807], [-14.105, 5.5, 21.807], [-12.49, 2.894, 21.807], [-10.875, 0.288, 21.807], [-14.912, 1.591, 21.807], [-13.297, -1.015, 21.807]]}, "structure_relaxed_by_DFT": {"cell_angstrom": [[0.0, 10.424, 0.0], [-9.69, -5.212, 0.0], [0.0, 0.0, 27.307]], "elements": ["N", "N", "N", "N", "Si", "Si", "Si", "Si", "O", "O", "O", "O", "N", "N", "N", "N", "Si", "Si", "Si", "Si", "Si", "Si", "Si", "Si", "N", "N", "N", "N", "O", "O", "O", "O", "Si", "Si", "Si", "Si", "N", "N", "N", "N", "N", "N", "N", "N", "Si", "Si", "Si", "Si", "O", "O", "O", "O", "N", "N", "N", "N", "Si", "Si", "Si", "Si", "Si", "Si", "Si", "Si", "N", "N", "N", "N", "O", "O", "O", "O", "Si", "Si", "Si", "Si", "N", "N", "N", "N", "Au", "Au", "Au", "Au", "Au", "Au", "Au", "Au", "Au", "Au", "Au", "Au", "Au", "Au", "Au", "Au", "Au", "Au", "Au", "Au", "Au", "Au", "Au", "Au", "Au", "Au", "Au", "Au", "Au", "Au", "Au", "Au", "Au", "Au", "Au", "Au", "Au", "Au", "Au", "Au", "Au", "Au", "Au", "Au", "Au", "Au", "Au", "Au"], "positions_angstrom": [[-4.111, 3.495, 5.5], [-4.111, -1.717, 5.5], [-8.956, -1.717, 5.5], [-8.956, 3.495, 5.5], [-2.609, 3.856, 5.913], [-2.609, -1.356, 5.913], [-7.454, -1.356, 5.913], [-7.454, 3.856, 5.913], [-2.027, 0.126, 6.029], [-2.027, 5.338, 6.029], [-6.872, 5.338, 6.029], [-6.872, 0.126, 6.029], [-1.66, 2.692, 6.653], [-1.66, 7.904, 6.653], [-6.505, -2.52, 6.653], [-6.505, 2.692, 6.653], [-9.655, -2.288, 6.9], [-9.655, 2.925, 6.9], [-4.81, -2.288, 6.9], [-4.81, 2.925, 6.9], [-2.415, 1.242, 7.186], [-2.415, 6.454, 7.186], [-7.26, 6.454, 7.186], [-7.26, 1.242, 7.186], [-4.095, 1.427, 7.472], [-4.095, 6.64, 7.472], [-8.94, -3.785, 7.472], [-8.94, 1.427, 7.472], [-4.623, 4.005, 8.137], [-4.623, -1.207, 8.137], [-9.468, -1.207, 8.137], [-9.468, 4.005, 8.137], [-0.002, 0.339, 8.589], [-0.002, 5.551, 8.589], [-4.847, 5.551, 8.589], [-4.847, 0.339, 8.589], [-1.678, 0.718, 8.65], [-1.678, 5.931, 8.65], [-6.523, 5.931, 8.65], [-6.523, 0.718, 8.65], [-4.093, 0.523, 10.132], [-4.106, 5.709, 10.147], [-8.945, -4.696, 10.136], [-8.94, 0.565, 10.12], [-2.42, 0.914, 10.218], [-2.438, 6.123, 10.189], [-7.267, 6.118, 10.19], [-7.262, 0.938, 10.201], [-2.159, 2.417, 10.794], [-2.274, 7.684, 10.597], [-7.02, -2.751, 10.571], [-6.972, 2.438, 10.756], [-1.67, 5.06, 11.319], [-1.688, -0.214, 11.316], [-6.526, -0.185, 11.283], [-6.509, 5.058, 11.331], [-9.7, 5.215, 11.597], [-9.674, 0.025, 11.576], [-4.824, 5.243, 11.644], [-4.858, 0.038, 11.6], [-2.368, 3.581, 11.938], [-2.462, 8.737, 11.832], [-7.273, -1.664, 11.755], [-7.226, 3.584, 11.9], [-4.046, 3.824, 12.262], [-4.134, -1.413, 12.192], [-8.95, -1.452, 12.05], [-8.926, 3.777, 12.14], [-4.59, 1.208, 12.688], [-4.506, 6.406, 12.776], [-9.402, -4.065, 12.728], [-9.259, 1.127, 12.723], [0.039, 2.682, 13.191], [-0.034, 7.847, 13.131], [-4.968, -2.513, 13.231], [-4.866, 2.691, 13.294], [-1.566, 3.124, 13.382], [-1.681, 8.089, 13.18], [-6.623, -2.273, 13.193], [-6.485, 3.157, 13.374], [-7.911, 8.095, 14.919], [-9.544, 5.988, 15.641], [-9.204, 2.985, 15.41], [-6.335, 11.269, 15.605], [-12.106, 4.941, 15.607], [-11.861, 2.024, 15.111], [-9.012, 10.596, 15.42], [-14.459, 3.393, 15.516], [-14.127, 0.396, 15.375], [-11.605, 9.432, 15.195], [-16.559, -0.871, 15.144], [-13.649, 7.516, 15.468], [-6.835, 9.306, 17.492], [-9.374, 8.332, 17.289], [-7.606, 5.431, 17.494], [-6.005, 2.944, 17.545], [-11.688, 6.918, 17.518], [-10.119, 4.215, 17.668], [-8.398, 1.599, 17.673], [-14.095, 5.495, 17.575], [-12.542, 2.894, 17.629], [-10.975, 0.492, 17.421], [-15.006, 1.612, 17.623], [-13.256, -1.003, 17.573], [-7.246, 7.465, 19.608], [-9.668, 6.162, 19.608], [-8.053, 3.556, 19.608], [-6.438, 11.374, 19.608], [-12.091, 4.858, 19.608], [-10.476, 2.252, 19.608], [-8.861, 10.071, 19.608], [-14.513, 3.556, 19.608], [-12.898, 0.949, 19.608], [-11.283, 8.768, 19.608], [-15.321, -0.354, 19.608], [-13.706, 7.465, 19.608], [-6.842, 9.419, 21.658], [-9.264, 8.116, 21.658], [-7.65, 5.51, 21.658], [-6.034, 2.904, 21.658], [-11.687, 6.813, 21.658], [-10.072, 4.207, 21.658], [-8.457, 1.601, 21.658], [-14.109, 5.51, 21.658], [-12.494, 2.904, 21.658], [-10.879, 0.298, 21.658], [-14.917, 1.601, 21.658], [-13.302, -1.005, 21.658]]}, "notes_on_the_results": {"warnings": ["The first layer's atoms have moved sideways against one another by 0.7 Å in rms, so that layer has turned or rearranged under the rest of the film, and the results are for that structure. In PET-MAD this placing takes 0.87 J/m² to part, against a median of 0.85 for all 16."]}, "run_times": ["search of a film's placings with PET-MAD (128 atoms): 114 s on 16 vCPUs (AMD EPYC).", "r²SCAN+rVV10 relaxation of a slab, 6 runs (48 to 128 atoms): 61 to 1,228 s each on 16 vCPUs (AMD EPYC, Intel Xeon).", "r²SCAN+rVV10 levels of a slab (128 atoms): 102 s on 16 vCPUs (Intel Xeon)."]}